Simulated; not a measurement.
{"formula": "TiTe2", "space_group": "P6_3mc", "property": "optical response and colour of a metal", "method": {"name": "r²SCAN+rVV10", "program": "dft", "known_error": "In our tests on 21 metals, its reflectance near 633 nm missed the measured one by 4 percentage points in the median, but by 19 to 28 in copper, TiN and AuAl₂, and in an earlier test by 38 in VN."}, "notes": ["The spectrum is that of independent particles, without local fields or spin–orbit coupling. The free electrons' damping isn't calculated, but taken as 0.1 eV. The transitions between bands are smeared by 0.1 eV, and their lifetimes, which would smooth peaks and dips, are left out.", "A reflectance is a flat surface's at normal incidence, and the colour is that of its mirror reflection in daylight. They and ε are means over polarisations. The film is free-standing and has that mean ε, and the sunlight is AM1.5G. The sphere is far smaller than the wavelength, and a value for a range is a mean over photon energy. The dip is the lowest clear local minimum from 390 to 750 nm, and its place is only rough.", "Local fields would change ε most for light polarised perpendicular to its layers.", "The lowest plasmon is taken as the first energy at which ε₁ rises through zero with an ε₂ under 2, or under 5 if that zero is sharp. The strongest peak of energy loss can lie far higher."], "caution": "The crystal's structure or ground state is in some doubt; see the notes after the results.", "values": {"unscreened_plasma_energy_of_free_electrons_eV": 2.63, "least_unscreened_plasma_energy_over_polarisations_eV": 0.82, "polarisation_of_plasmon_and_onset": "across c", "lowest_plasmon_eV": 5.99, "interband_onset_eV": null, "reflectance_percent": {"450 nm": 36, "550 nm": 36, "633 nm": 30, "650 nm": 31}, "permittivity_at_633_nm": {"ε1": 5.8, "ε2": 6.4}, "dip_in_reflectance": {"wavelength_nm": 630, "reflectance_percent": 30}, "interband_ε2": {"0.5 eV": 10, "0.75 eV": 24, "1 eV": 29, "1.25 eV": 18, "1.5 eV": 8.9, "2 eV": 6.4, "3 eV": 12, "5 eV": 6.1}, "colour_CIELAB": {"L*": 65, "a*": -3, "b*": -2, "C*": 4}, "sunlight_absorbed_by_an_opaque_piece_percent": 56, "daylight_through_a_10_nm_film_percent": 45, "width_of_hyperbolic_range_eV": 0.14, "absorption_of_a_small_sphere_in_water_um2_per_um3": {"400 to 700 nm": 13, "700 to 1350 nm": 7.7}, "mean_interband_ε2_from_800_to_2500_nm": 20}, "structure": {"cell": {"a": 3.771, "c": 13.56}, "sites": [["Ti", "2b", "1/3", "2/3", 0], ["Te", "2a", 0, 0, 0.1264], ["Te", "2b", "1/3", "2/3", 0.3745]], "relaxed_in": "r²SCAN+rVV10", "starting_structure": "a calculated one from the Open Quantum Materials Database"}, "ground_state": {"method": "r²SCAN+rVV10", "program": "dft", "energy_above_hull_meV_per_atom": 7, "magnetic_order": "none"}, "notes_on_the_results": {"notes": ["The free electrons' plasma energy is 2.63 eV (3.2 across c and 0.8 along c). The plasmon is given for light polarised across c, where the crystal conducts best. That polarisation's ε₁ first rises through zero at 0.50 eV, but with an ε₂ of 16 that is too damped to count as a plasmon. The lowest zero that is sharp, or has little loss, is the plasmon at 5.99 eV. By axis, the lowest plasmons are: 5.99 eV (a zero at 0.50 eV is too damped) across c and none under 8 eV (a zero at 0.19 eV is too damped) along c.", "Up to 8 eV, the mean ε₂ of the transitions between bands has local peaks of 30 at 0.9 eV, 15 at 3.3 eV and 7.8 at 7.3 eV. For light polarised across c, the ε₂ of the transitions between bands is already over 1 at 0.3 eV, the lowest energy that is looked at, so no onset is given. A clear window, in which it stays under 1 just above the plasmon, is looked for only where the plasmon lies under 5 eV.", "At 633 nm, depending on the polarisation, it reflects 29% across c and 33% along c, a contrast of 4 points.", "Between 0.5 and 5 eV, a small sphere of it in water absorbs with its most prominent peak at 1.74 eV, where its cross-section for each volume is 17 μm² per μm³ and ε is −1.1 + 7.4i for the polarisation that absorbs most. By 5 eV that cross-section has risen further, to 88. The sphere's plasmon needs ε₁ near −3.5 and a small ε₂.", "From 0.3 eV, the lowest energy that is looked at, to 0.44 eV the crystal is hyperbolic: ε₁ is negative for one polarisation and positive for another, and in both larger in size than ε₂. The loss matters least at 0.36 eV, where ε is −51 + 27i across c and 18 + 6.6i along c. Its upper end is set by the negative ε₁, and just beyond it ε is −14 + 16i across c.", "The remaining notes are on the crystal's structure and ground state.", "The crystal's relaxation began in space group Cmc2_1 with 6 atoms in the primitive cell, and ended within 0.03 Å of the higher symmetry of space group P6_3mc.", "The crystal lies 7 meV per atom above another structure of this formula, in space group P-3m1."]}, "run_times": {"this_property": ["r²SCAN+rVV10 single point with independent-particle optics (6 atoms, 576 k-points, 102 bands, k·p interpolation between the k-points): 83 s on 4 vCPUs (AMD EPYC)."]}}